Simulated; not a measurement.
{"formula": "NpNi4Hg", "space_group": "F-43m", "property": "plasma frequency and Fermi velocity", "method": {"name": "r²SCAN", "program": "The DFT code and BoltzTraP2 26.3.1", "known_error": "In our tests on 28 metals, its plasma frequencies missed the measured ones by 13% in the median and were mostly too high, most of all in the magnets Fe and FeSn, at 1.7 and 2.6 times the measured."}, "notes": ["BoltzTraP2 interpolated the bands from 396 irreducible k-points. The sums over the Fermi surface are at 300 K, without spin–orbit coupling, averaged over magnetic domains. The plasma frequency is Drude's, unscreened. All electrons are taken to have one mean free path λ, which isn't calculated. Correlations that make electrons heavier are left out.", "In reality an actinide's 5f bands are much changed by spin–orbit coupling and by correlation, which are left out, so these figures are only a rough guide wherever those bands reach the Fermi level.", "These are the figures of the magnetic order that is given, and can change much with that order.", "The remaining notes are on the crystal's structure and ground state.", "A partly filled 5f shell has several states in r²SCAN, and a calculation can end in one that is up to 0.1 eV per atom above the lowest, with another gap and another ranking of the magnetic orders. In our tests, r²SCAN's volumes for metals with moments on uranium, plutonium or americium ran from 6% too small to 15% too large.", "The ground state's moments on neptunium are the spins alone, without the orbital moments that spin–orbit coupling brings. The real moments on neptunium, and their order, may be quite different, and in many such metals they vanish.", "DFT can miss strong correlation in the 5f bands of neptunium, so the real states at the Fermi level may be quite different.", "r²SCAN can give a metal moments that are too large, or that the real one lacks, and can choose the wrong order."], "values": {"plasma_frequency_eV": 1.78, "rms_fermi_velocity_1e5_m_per_s": 1.93, "resistivity_times_mean_free_path_1e-16_ohm_m2": 32.2}, "structure": {"cell": {"a": 7}, "sites": [["Np", "4a", 0, 0, 0], ["Ni", "16e", 0.6243, 0.6243, 0.6243], ["Hg", "4c", 0.25, 0.25, 0.25]], "relaxed_in": "r²SCAN", "starting_structure": "a calculated one from the Alexandria database"}, "ground_state": {"method": "r²SCAN", "program": "dft", "energy_above_hull_meV_per_atom": 0, "magnetic_order": "antiferromagnetic"}, "notes_on_the_results": {"notes": ["On their own k-mesh, these sums have 0.46 states per eV and atom at the Fermi level."]}, "run_times": {"this_property": ["r²SCAN single point with band energies, 5 runs (12 atoms, 512 k-points, spin-polarised): from 68 s (bands at 58 k-points) to 4.0 min (bands at 320 k-points) on 16 vCPUs (Intel Xeon), summing to 14 min.", "BoltzTraP2, band interpolation and Boltzmann transport, 3 runs (12 atoms, 14 bands): from 7 s (58 irreducible k-points) to 9 s (396 irreducible k-points) on 4 vCPUs (AMD EPYC), summing to 23 s.", "Together these used 3.7 vCPU-hours."]}}